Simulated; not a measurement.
{"formula": "Y2IrGeSi", "space_group": "C2/m", "property": "magnetic moments under pressure", "method": {"name": "r²SCAN, from cells of slightly less and more volume with the shape and atoms relaxed, at 0 K", "program": "dft", "known_error": "In our tests of r²SCAN on three strongly magnetic metals, the net moment's fall with pressure was within 12% of the measured one in two of them, but three times too small in YFe₂, and in 29 crystals whose d ln m/d ln V was 1 or more, another meta-GGA found no magnetic order in half, and typically differed by a factor of two in the rest."}, "notes": ["The values leave out spin–orbit coupling."], "caution": "The crystal's structure or ground state is in some doubt; see the notes after the results.", "structure": {"cell": {"a": 10.669, "b": 4.21, "c": 10.16, "beta": 118.86}, "sites": [["Y", "4i", 0.0053, 0, 0.1755], ["Y", "4i", 0.1838, 0, 0.6081], ["Ir", "4i", 0.2677, 0, 0.1173], ["Ge", "4i", 0.4856, 0, 0.6266], ["Si", "4i", 0.3552, 0, 0.9343]], "relaxed_in": "r²SCAN", "starting_structure": "a calculated one from the Open Quantum Materials Database"}, "values": {"log_moment_slope_with_log_volume": -1.21, "hydrostatic_bulk_modulus_GPa": 110}, "ground_state": {"method": "r²SCAN", "program": "dft", "energy_above_hull_meV_per_atom": 25, "magnetic_order": "ferromagnetic"}, "notes_on_the_results": {"notes": ["With 2% less and more volume (steps of 0.02 in ln V), and the shape and atoms relaxed, in the same magnetic order, the pressure changes by +2.31 and −2.08 GPa, which is a bulk modulus of 110 GPa. Each 1% of volume changes a by 0.37%, b by 0.25% and c by 0.38%, and the angles too.", "The integral of the spin density's size, which is 0.13 μB per atom, changes by +1.94% when squeezed and by −2.91% when stretched, so d ln m/d ln V is −1.21. The net moment changes by +0.010 and −0.015 μB per formula unit.", "The remaining notes are on the crystal's structure and ground state.", "DFT often gives a metal weak moments that the real one lacks, so this one's may not be real."]}, "run_times": {"this_property": ["r²SCAN relaxation in a fixed cell, 7 runs (10 atoms, 480 k-points, spin-polarised): from 42 s (3 steps) to 80 s (5 steps) on 16 vCPUs (AMD EPYC), summing to 7.2 min."]}}